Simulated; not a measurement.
{"series": "ZrO2 with n Mg on cation sites and n anion vacancies, in a cell of 32 formula units, stress-free", "what_changes": "the number n", "about": "These values are gathered from the members' own records, and the series may have further members that aren't given here. A pair of members is compared in the methods that have both. The methods disagree on it if two put it in opposite orders, each by more than any stated margin, and it's otherwise too close to tell if one is within that margin. Signs are counted likewise. A percentage is null where the mean size is within the margin. Agreement between methods doesn't show that they're right.", "quantities": [{"quantity": "the monoclinic (P2₁/c) phase's energy over the polar phase's, in meV per formula unit", "methods_and_checks": ["DFT, from structures that the learned potential PET-MAD proposed. Each semilocal functional has its own relaxations, and any other method is a single point on those of r²SCAN+rVV10. The nearest checks against measurements follow, for r²SCAN+rVV10. The tetragonal phase's energy over the monoclinic's at 0 K, against the heats of that change in hot HfO2 and ZrO2: 28% too high on 2 values (mark 30%); the change is 98% off. This missed our marks. Whether the dopants with which one lab found a high remanent polarisation (Y, La, Sr, Ba, Nd, Sm and Er) favour polar over monoclinic HfO2, at 6.25%, more than those with a low one (Al, Ga, In, Mg, Co and Ni): 42 of 42 pairs go the right way. This met our marks. The order within either group wasn't tested. Which way HfO2's phases move with more Y, Sr, Ba, Mg or Ce, against experiment: 5 of 6 go the right way. This met our marks. The wrong one is Mg's."], "members": [{"member": "n = 0 (Zr32O64)", "r²SCAN+rVV10": -34.2, "r²SCAN": -50.4, "PBEsol": -52.7, "LDA": -39.5, "HSE06": -62.7, "RPA@r²SCAN": -39.3}, {"member": "n = 1 (Zr31MgO63)", "r²SCAN+rVV10": -33.8, "r²SCAN": -49.4, "PBEsol": -51.2, "LDA": -38.1, "HSE06": -62.5}, {"member": "n = 2 (Zr30Mg2O62)", "note": "The polar phase isn't kept in LDA.", "r²SCAN": -52.8, "PBEsol": -53.6, "HSE06": -65.6}, {"member": "n = 3 (Zr29Mg3O61)", "note": "Its own record lists a doubt. Of two searches for the stress-free polar phase, before any neutral vacancy was added, the less distorted cell was kept, which lay 22% of the way to another phase or variant. The other, at 36%, was 7 meV per formula unit lower in r²SCAN+rVV10.", "r²SCAN": -42.7, "PBEsol": -44.0, "LDA": -29.1, "HSE06": -56.6}]}, {"quantity": "the tetragonal (P4₂/nmc) phase's energy over the polar phase's, in meV per formula unit", "methods_and_checks": ["DFT, from structures that the learned potential PET-MAD proposed. Each semilocal functional has its own relaxations, and any other method is a single point on those of r²SCAN+rVV10. The nearest checks against measurements follow, for r²SCAN+rVV10. The tetragonal phase's energy over the monoclinic's at 0 K, against the heats of that change in hot HfO2 and ZrO2: 28% too high on 2 values (mark 30%); the change is 98% off. This missed our marks. Whether the dopants with which one lab found a high remanent polarisation (Y, La, Sr, Ba, Nd, Sm and Er) favour polar over monoclinic HfO2, at 6.25%, more than those with a low one (Al, Ga, In, Mg, Co and Ni): 42 of 42 pairs go the right way. This met our marks. The order within either group wasn't tested. Which way HfO2's phases move with more Y, Sr, Ba, Mg or Ce, against experiment: 5 of 6 go the right way. This met our marks. The wrong one is Mg's."], "members": [{"member": "n = 0 (Zr32O64)", "r²SCAN+rVV10": 26.8, "r²SCAN": 30.4, "PBEsol": 26.0, "LDA": 10.1, "HSE06": 31.7, "RPA@r²SCAN": 24.3}, {"member": "n = 1 (Zr31MgO63)", "r²SCAN+rVV10": 15.5, "r²SCAN": 20.7, "PBEsol": 15.1, "LDA": -2.2, "HSE06": 21.6}, {"member": "n = 2 (Zr30Mg2O62)", "note": "The polar phase isn't kept in LDA.", "r²SCAN": -9.1, "PBEsol": -14.6, "HSE06": -8.3}, {"member": "n = 3 (Zr29Mg3O61)", "note": "Its own record lists a doubt. Of two searches for the stress-free polar phase, before any neutral vacancy was added, the less distorted cell was kept, which lay 22% of the way to another phase or variant. The other, at 36%, was 7 meV per formula unit lower in r²SCAN+rVV10.", "r²SCAN": -35.3, "PBEsol": -41.0, "LDA": -58.5, "HSE06": -35.6}]}, {"quantity": "the polar phase's gap, in eV", "methods_and_checks": ["DFT, from structures that the learned potential PET-MAD proposed. Each semilocal functional has its own relaxations, and any other method is a single point on those of r²SCAN+rVV10. The gap counts a defect's level. The nearest checks against measurements follow. The HSE06 gap, against a film of Hf0.5Zr0.5O2: 6% too high on 1 value (mark 10%). This met our marks."], "members": [{"member": "n = 0 (Zr32O64)", "r²SCAN+rVV10": 4.4, "r²SCAN": 4.4, "PBEsol": 3.87, "LDA": 3.9, "HSE06": 5.52, "G₀W₀@r²SCAN": 5.76}, {"member": "n = 1 (Zr31MgO63)", "r²SCAN+rVV10": 4.0, "r²SCAN": 4.07, "PBEsol": 3.59, "LDA": 3.56, "HSE06": 5.14}, {"member": "n = 2 (Zr30Mg2O62)", "note": "The polar phase isn't kept in LDA.", "r²SCAN+rVV10": 4.15, "r²SCAN": 4.18, "PBEsol": 3.68, "HSE06": 5.25}, {"member": "n = 3 (Zr29Mg3O61)", "note": "Its own record lists a doubt. Of two searches for the stress-free polar phase, before any neutral vacancy was added, the less distorted cell was kept, which lay 22% of the way to another phase or variant. The other, at 36%, was 7 meV per formula unit lower in r²SCAN+rVV10.", "r²SCAN+rVV10": 4.0, "r²SCAN": 4.03, "PBEsol": 3.54, "LDA": 3.52, "HSE06": 5.1}], "agreement": {"margin": 0.03, "all methods": {"on_each_member's_sign": {"agree": 4, "disagree": 0}, "on_each_pair's_order": {"agree": 5, "disagree": 0, "too_close_to_tell": 1}}, "r²SCAN against r²SCAN+rVV10": {"on_each_member's_sign": {"agree": 4, "disagree": 0}, "on_each_pair's_order": {"agree": 5, "disagree": 0, "too_close_to_tell": 1}, "mean_difference": 0.0325, "mean_absolute_difference_as_percent_of_the_mean_size": 0.8, "mean_absolute_difference_in_changes_between_members_as_percent_of_their_mean_size": 15.6}, "PBEsol against r²SCAN+rVV10": {"on_each_member's_sign": {"agree": 4, "disagree": 0}, "on_each_pair's_order": {"agree": 5, "disagree": 0, "too_close_to_tell": 1}, "mean_difference": -0.468, "mean_absolute_difference_as_percent_of_the_mean_size": 11.3, "mean_absolute_difference_in_changes_between_members_as_percent_of_their_mean_size": 27.4}, "HSE06 against r²SCAN+rVV10": {"on_each_member's_sign": {"agree": 4, "disagree": 0}, "on_each_pair's_order": {"agree": 5, "disagree": 0, "too_close_to_tell": 1}, "mean_difference": 1.11, "mean_absolute_difference_as_percent_of_the_mean_size": 26.9, "mean_absolute_difference_in_changes_between_members_as_percent_of_their_mean_size": 10.4}, "LDA against r²SCAN+rVV10": {"on_each_member's_sign": {"agree": 3, "disagree": 0}, "on_each_pair's_order": {"agree": 2, "disagree": 0, "too_close_to_tell": 1}, "mean_difference": -0.473, "mean_absolute_difference_as_percent_of_the_mean_size": 11.5}}}, {"quantity": "the barrier to uniform reversal by the tetragonal structure, in meV per formula unit", "methods_and_checks": ["DFT, from structures that the learned potential PET-MAD proposed. Each semilocal functional has its own relaxations, and any other method is a single point on those of r²SCAN+rVV10. A barrier is its top over the starting state, so it leaves out the larger climb from any lower structure on the way. Barriers have no measured values. The nearest checks against measurements follow, for r²SCAN+rVV10. The steepest slope of a uniform reversal's energy against its polarisation, on the route where it's least, against the coercive fields along c of (111) HfO2 films with Ce, Y or Zr: 7.7 times as large on 5 values (mark 50%). This missed our marks. Films switch by nuclei and moving walls."], "members": [{"member": "n = 0 (Zr32O64)", "r²SCAN+rVV10": 42.2, "r²SCAN": 40.8, "PBEsol": 41.5, "LDA": 39.0, "HSE06": 41.1, "RPA@r²SCAN": 45.6}, {"member": "n = 1 (Zr31MgO63)", "r²SCAN+rVV10": 30.8, "r²SCAN": 30.9, "PBEsol": 30.1, "LDA": 26.3, "HSE06": 30.5}, {"member": "n = 2 (Zr30Mg2O62)", "note": "The polar phase isn't kept in LDA.", "r²SCAN+rVV10": 11.7, "r²SCAN": 12.9, "PBEsol": 12.1, "HSE06": 13.0}, {"member": "n = 3 (Zr29Mg3O61)", "note": "Its own record lists a doubt. Of two searches for the stress-free polar phase, before any neutral vacancy was added, the less distorted cell was kept, which lay 22% of the way to another phase or variant. The other, at 36%, was 7 meV per formula unit lower in r²SCAN+rVV10. In LDA, the reversed state of the route by the tetragonal structure relaxed to a structure nearer to the tetragonal phase. The free path reaches the same state as the route by the tetragonal structure over a lower top whose rows are also in step, so that band's barrier may be only an upper bound. The rest of the free path needn't be uniform, though.", "r²SCAN": 18.6, "PBEsol": 17.4, "HSE06": 17.0}]}, {"quantity": "the barrier to uniform reversal across the cation planes, in meV per formula unit", "methods_and_checks": ["DFT, from structures that the learned potential PET-MAD proposed. Each semilocal functional has its own relaxations, and any other method is a single point on those of r²SCAN+rVV10. A barrier is its top over the starting state, so it leaves out the larger climb from any lower structure on the way. Barriers have no measured values. The nearest checks against measurements follow, for r²SCAN+rVV10. The steepest slope of a uniform reversal's energy against its polarisation, on the route where it's least, against the coercive fields along c of (111) HfO2 films with Ce, Y or Zr: 7.7 times as large on 5 values (mark 50%). This missed our marks. Films switch by nuclei and moving walls."], "members": [{"member": "n = 0 (Zr32O64)", "r²SCAN+rVV10": 129.1, "r²SCAN": 142.4, "PBEsol": 134.8, "LDA": 130.7, "HSE06": 163.8, "RPA@r²SCAN": 144.0}, {"member": "n = 1 (Zr31MgO63)", "r²SCAN+rVV10": 124.9, "r²SCAN": 135.9, "PBEsol": 129.3, "LDA": 126.6, "HSE06": 155.0}, {"member": "n = 2 (Zr30Mg2O62)", "note": "The polar phase isn't kept in LDA.", "r²SCAN+rVV10": 134.4, "r²SCAN": 143.3, "PBEsol": 134.5, "HSE06": 160.2}, {"member": "n = 3 (Zr29Mg3O61)", "note": "Its own record lists a doubt. Of two searches for the stress-free polar phase, before any neutral vacancy was added, the less distorted cell was kept, which lay 22% of the way to another phase or variant. The other, at 36%, was 7 meV per formula unit lower in r²SCAN+rVV10.", "r²SCAN+rVV10": 142.1, "r²SCAN": 150.4, "PBEsol": 139.4, "LDA": 138.5, "HSE06": 166.1}], "agreement": {"margin": 2.0, "all methods": {"on_each_member's_sign": {"agree": 4, "disagree": 0}, "on_each_pair's_order": {"agree": 5, "disagree": 1}}, "r²SCAN against r²SCAN+rVV10": {"on_each_member's_sign": {"agree": 4, "disagree": 0}, "on_each_pair's_order": {"agree": 5, "disagree": 0, "too_close_to_tell": 1}, "mean_difference": 10.4, "mean_absolute_difference_as_percent_of_the_mean_size": 7.8, "mean_absolute_difference_in_changes_between_members_as_percent_of_their_mean_size": 30.1}, "PBEsol against r²SCAN+rVV10": {"on_each_member's_sign": {"agree": 4, "disagree": 0}, "on_each_pair's_order": {"agree": 5, "disagree": 0, "too_close_to_tell": 1}, "mean_difference": 1.88, "mean_absolute_difference_as_percent_of_the_mean_size": 2.4, "mean_absolute_difference_in_changes_between_members_as_percent_of_their_mean_size": 51.8}, "HSE06 against r²SCAN+rVV10": {"on_each_member's_sign": {"agree": 4, "disagree": 0}, "on_each_pair's_order": {"agree": 5, "disagree": 1}, "mean_difference": 28.6, "mean_absolute_difference_as_percent_of_the_mean_size": 21.6, "mean_absolute_difference_in_changes_between_members_as_percent_of_their_mean_size": 64.0}, "LDA against r²SCAN+rVV10": {"on_each_member's_sign": {"agree": 3, "disagree": 0}, "on_each_pair's_order": {"agree": 3, "disagree": 0}, "mean_difference": -0.1, "mean_absolute_difference_as_percent_of_the_mean_size": 1.7, "mean_absolute_difference_in_changes_between_members_as_percent_of_their_mean_size": 30.8}}}, {"quantity": "the barrier on the lowest free path found, in meV per formula unit", "methods_and_checks": ["DFT, from structures that the learned potential PET-MAD proposed. Each semilocal functional has its own relaxations, and any other method is a single point on those of r²SCAN+rVV10. A barrier is its top over the starting state, so it leaves out the larger climb from any lower structure on the way. On a free path the rows of atoms needn't reverse in step, so its barrier depends on the cell's size. The main method is r²SCAN+rVV10. The other methods have only the saddle that is highest in the main one. Barriers have no measured values. The nearest checks against measurements follow, for r²SCAN+rVV10. The steepest slope of a uniform reversal's energy against its polarisation, on the route where it's least, against the coercive fields along c of (111) HfO2 films with Ce, Y or Zr: 7.7 times as large on 5 values (mark 50%). This missed our marks. Films switch by nuclei and moving walls."], "members": [{"member": "n = 0 (Zr32O64)", "note": "Its rows are in step at its top.", "r²SCAN+rVV10": 42.2, "r²SCAN": 40.8, "PBEsol": 41.6, "LDA": 38.3, "HSE06": 40.9}, {"member": "n = 1 (Zr31MgO63)", "r²SCAN+rVV10": 28.3, "r²SCAN": 29.0, "PBEsol": 27.7, "LDA": 22.6, "HSE06": 28.8}, {"member": "n = 2 (Zr30Mg2O62)", "note": "The polar phase isn't kept in LDA.", "r²SCAN+rVV10": 9.5, "r²SCAN": 10.8, "PBEsol": 9.7, "HSE06": 11.0}, {"member": "n = 3 (Zr29Mg3O61)", "note": "Its rows are in step at its top. Not every route had a reversed state to search towards. Its own record lists a doubt. Of two searches for the stress-free polar phase, before any neutral vacancy was added, the less distorted cell was kept, which lay 22% of the way to another phase or variant. The other, at 36%, was 7 meV per formula unit lower in r²SCAN+rVV10. In LDA no saddle was found near the free path's top, so it has no value there.", "r²SCAN+rVV10": 14.3, "r²SCAN": 14.5, "PBEsol": 13.7, "HSE06": 14.2}], "agreement": {"margin": 2.0, "all methods": {"on_each_member's_sign": {"agree": 4, "disagree": 0}, "on_each_pair's_order": {"agree": 6, "disagree": 0}}, "r²SCAN against r²SCAN+rVV10": {"on_each_member's_sign": {"agree": 4, "disagree": 0}, "on_each_pair's_order": {"agree": 6, "disagree": 0}, "mean_difference": 0.2, "mean_absolute_difference_as_percent_of_the_mean_size": 3.8, "mean_absolute_difference_in_changes_between_members_as_percent_of_their_mean_size": 7.7}, "PBEsol against r²SCAN+rVV10": {"on_each_member's_sign": {"agree": 4, "disagree": 0}, "on_each_pair's_order": {"agree": 6, "disagree": 0}, "mean_difference": -0.4, "mean_absolute_difference_as_percent_of_the_mean_size": 2.1, "mean_absolute_difference_in_changes_between_members_as_percent_of_their_mean_size": 2.1}, "HSE06 against r²SCAN+rVV10": {"on_each_member's_sign": {"agree": 4, "disagree": 0}, "on_each_pair's_order": {"agree": 6, "disagree": 0}, "mean_difference": 0.15, "mean_absolute_difference_as_percent_of_the_mean_size": 3.6, "mean_absolute_difference_in_changes_between_members_as_percent_of_their_mean_size": 8.0}, "LDA against r²SCAN+rVV10": {"on_each_member's_sign": {"agree": 2, "disagree": 0}, "on_each_pair's_order": {"agree": 1, "disagree": 0}, "mean_difference": -4.8, "mean_absolute_difference_as_percent_of_the_mean_size": 13.6, "mean_absolute_difference_in_changes_between_members_as_percent_of_their_mean_size": 12.9}}}, {"quantity": "the polarisation that reverses by the tetragonal structure, in μC/cm²", "methods_and_checks": ["DFT, from structures that the learned potential PET-MAD proposed. Each semilocal functional has its own relaxations, and any other method is a single point on those of r²SCAN+rVV10. The nearest checks against measurements follow, for r²SCAN+rVV10. The polarisation by the tetragonal route, against spontaneous ones inferred from Y-doped HfO2 films: 12% off on 3 values (mark 20%). This met our marks. That polarisation, against √3 times the remanent one of (111) HfO2 films with Ce, Y or Zr: 2.1 times as large on 5 values (mark 20%); the changes are 46% off; 2 of 2 go the right way. This missed our marks. A remanent value counts only the part of a film that is polar and switches."], "members": [{"member": "n = 0 (Zr32O64)", "r²SCAN+rVV10": 53.7, "r²SCAN": 51.7, "PBEsol": 54.5, "LDA": 56.4}, {"member": "n = 1 (Zr31MgO63)", "r²SCAN+rVV10": 49.3, "r²SCAN": 47.4, "PBEsol": 50.0, "LDA": 51.7}, {"member": "n = 2 (Zr30Mg2O62)", "note": "The polar phase isn't kept in LDA.", "r²SCAN+rVV10": 43.9, "r²SCAN": 42.7, "PBEsol": 45.0}, {"member": "n = 3 (Zr29Mg3O61)", "note": "Its own record lists a doubt. Of two searches for the stress-free polar phase, before any neutral vacancy was added, the less distorted cell was kept, which lay 22% of the way to another phase or variant. The other, at 36%, was 7 meV per formula unit lower in r²SCAN+rVV10. In LDA, the reversed state of the route by the tetragonal structure relaxed to a structure nearer to the tetragonal phase.", "r²SCAN+rVV10": 39.3, "r²SCAN": 39.2, "PBEsol": 41.0}], "agreement": {"margin": 0.3, "all methods": {"on_each_member's_sign": {"agree": 4, "disagree": 0}, "on_each_pair's_order": {"agree": 6, "disagree": 0}}, "r²SCAN against r²SCAN+rVV10": {"on_each_member's_sign": {"agree": 4, "disagree": 0}, "on_each_pair's_order": {"agree": 6, "disagree": 0}, "mean_difference": -1.3, "mean_absolute_difference_as_percent_of_the_mean_size": 2.8, "mean_absolute_difference_in_changes_between_members_as_percent_of_their_mean_size": 13.2}, "PBEsol against r²SCAN+rVV10": {"on_each_member's_sign": {"agree": 4, "disagree": 0}, "on_each_pair's_order": {"agree": 6, "disagree": 0}, "mean_difference": 1.08, "mean_absolute_difference_as_percent_of_the_mean_size": 2.3, "mean_absolute_difference_in_changes_between_members_as_percent_of_their_mean_size": 6.8}, "LDA against r²SCAN+rVV10": {"on_each_member's_sign": {"agree": 2, "disagree": 0}, "on_each_pair's_order": {"agree": 1, "disagree": 0}, "mean_difference": 2.55, "mean_absolute_difference_as_percent_of_the_mean_size": 5.0, "mean_absolute_difference_in_changes_between_members_as_percent_of_their_mean_size": 6.8}}}, {"quantity": "the polarisation that reverses across the cation planes, in μC/cm²", "methods_and_checks": ["DFT, from structures that the learned potential PET-MAD proposed. Each semilocal functional has its own relaxations, and any other method is a single point on those of r²SCAN+rVV10. The nearest checks against measurements follow, for r²SCAN+rVV10. The polarisation by the tetragonal route, against spontaneous ones inferred from Y-doped HfO2 films: 12% off on 3 values (mark 20%). This met our marks. That polarisation, against √3 times the remanent one of (111) HfO2 films with Ce, Y or Zr: 2.1 times as large on 5 values (mark 20%); the changes are 46% off; 2 of 2 go the right way. This missed our marks. A remanent value counts only the part of a film that is polar and switches."], "members": [{"member": "n = 0 (Zr32O64)", "r²SCAN+rVV10": 66.5, "r²SCAN": 67.8, "PBEsol": 66.2, "LDA": 66.1}, {"member": "n = 1 (Zr31MgO63)", "r²SCAN+rVV10": 65.6, "r²SCAN": 67.0, "PBEsol": 65.4, "LDA": 65.5}, {"member": "n = 2 (Zr30Mg2O62)", "note": "The polar phase isn't kept in LDA.", "r²SCAN+rVV10": 71.8, "r²SCAN": 72.3, "PBEsol": 71.3}, {"member": "n = 3 (Zr29Mg3O61)", "note": "Its own record lists a doubt. Of two searches for the stress-free polar phase, before any neutral vacancy was added, the less distorted cell was kept, which lay 22% of the way to another phase or variant. The other, at 36%, was 7 meV per formula unit lower in r²SCAN+rVV10.", "r²SCAN+rVV10": 73.0, "r²SCAN": 73.3, "PBEsol": 72.6, "LDA": 74.8}], "agreement": {"margin": 0.3, "all methods": {"on_each_member's_sign": {"agree": 4, "disagree": 0}, "on_each_pair's_order": {"agree": 6, "disagree": 0}}, "r²SCAN against r²SCAN+rVV10": {"on_each_member's_sign": {"agree": 4, "disagree": 0}, "on_each_pair's_order": {"agree": 6, "disagree": 0}, "mean_difference": 0.875, "mean_absolute_difference_as_percent_of_the_mean_size": 1.3, "mean_absolute_difference_in_changes_between_members_as_percent_of_their_mean_size": 14.9}, "PBEsol against r²SCAN+rVV10": {"on_each_member's_sign": {"agree": 4, "disagree": 0}, "on_each_pair's_order": {"agree": 6, "disagree": 0}, "mean_difference": -0.35, "mean_absolute_difference_as_percent_of_the_mean_size": 0.5, "mean_absolute_difference_in_changes_between_members_as_percent_of_their_mean_size": 3.6}, "LDA against r²SCAN+rVV10": {"on_each_member's_sign": {"agree": 3, "disagree": 0}, "on_each_pair's_order": {"agree": 3, "disagree": 0}, "mean_difference": 0.433, "mean_absolute_difference_as_percent_of_the_mean_size": 1.1, "mean_absolute_difference_in_changes_between_members_as_percent_of_their_mean_size": 29.7}}}]}